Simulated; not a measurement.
{"formula": "Ca2PtSb2", "space_group": "C2/m", "property": "Bader charges", "method": {"name": "r²SCAN+rVV10, with Bader's analysis of the density", "program": "our DFT code", "known_error": "In our tests on over 100 crystals, our DFT code's and VASP's mean charges of an element differed by 0.01 e in the median, and by about 0.3 e at most, in perchlorates, where our DFT code's match a calculation with all the electrons."}, "notes": ["Sites are numbered by element in the order of the structure's list, and are given only where an element's atoms differ by 0.05 e or more.", "A Bader charge is not an oxidation state: in a salt it's usually smaller, and in an alloy it also counts how the atoms share the space.", "Our own script averages the atoms' charges, and gives any maximum of the density on a bond between two like atoms of a non-metal or metalloid to those atoms.", "Electrons between the atoms, as in an electride, count as an atom's unless the density has a maximum there.", "The values leave out spin–orbit coupling."], "caution": "The crystal's structure or ground state is in some doubt; see the notes after the results.", "values": {"mean_charges_e": {"Ca": 1.39, "Pt": -1.37, "Sb": -0.7}, "charges_of_unlike_sites_e": {"Sb1": -0.2, "Sb2": -1.21}, "mean_basin_volumes_Å3": {"Ca": 14.6, "Pt": 28.8, "Sb": 34.1}}, "structure": {"cell": {"a": 11.017, "b": 4.574, "c": 11.401, "beta": 118.4}, "sites": [["Ca", "4i", -0.0025, 0, 0.1677], ["Ca", "4i", 0.1807, 0, 0.6211], ["Pt", "4i", 0.2778, 0, 0.1595], ["Sb", "4i", 0.3462, 0, 0.9486], ["Sb", "4i", 0.4711, 0, 0.6238]], "relaxed_in": "r²SCAN+rVV10", "starting_structure": "a calculated one from the Alexandria database"}, "ground_state": {"method": "r²SCAN+rVV10", "program": "our DFT code", "energy_above_hull_meV_per_atom": 70, "magnetic_order": "ferromagnetic", "kind_of_order_is_decided_in_this_method": false}, "notes_on_the_results": {"notes": ["The remaining notes are on the crystal's structure and ground state.", "The magnetic order is undecided, since a rougher run with opposed spins, which are slight within the atomic spheres, ended near or below parallel spins and wasn't followed up. DFT often gives a metal weak moments that the real one lacks, so this one's may not be real."]}, "run_times": {"this_property": ["Our DFT code, r²SCAN+rVV10 single point with Bader charges (10 atoms, 450 k-points, spin-polarised): 77 s on 16 vCPUs (AMD EPYC)."]}}